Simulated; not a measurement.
{"formula": "GaHCl2", "space_group": "C2/c", "property": "spin–orbit splittings at the band edges", "method": {"name": "r²SCAN with spin–orbit coupling", "program": "dft", "known_error": "In our tests on 11 semiconductors with no atom heavier than tellurium, r²SCAN's split-off energies were typically 5% under the measured ones (in Carrier and Wei, arXiv:cond-mat/0403409), while its gaps are usually too narrow, and its spin splittings have had only one test against measurement (Sakano et al., arXiv:1205.3005)."}, "notes": ["The bands, and so the gap, were made self-consistent with spin–orbit coupling, with no atom moved.", "The crystal has an inversion, which with time reversal keeps every level twofold, so no band's spins are split.", "Coordinates of k are in the reciprocal axes of the conventional cell.", "The remaining notes are on the crystal's structure and ground state.", "In a crystal of molecules, the gap in r²SCAN+rVV10 was typically 35 to 45% narrower than by G₀W₀ in our tests."], "structure": {"cell": {"a": 6.146, "b": 11.772, "c": 9.641, "beta": 94.28}, "sites": [["Ga", "8f", 0.1993, 0.1294, 0.0793], ["H", "8f", 0.1209, 0.4454, 0.8542], ["Cl", "8f", 0.1515, 0.1096, 0.4214], ["Cl", "8f", 0.2415, 0.3197, 0.1474]], "relaxed_in": "r²SCAN+rVV10", "starting_structure": "a measured one from the Crystallography Open Database"}, "values": {"r²SCAN_gap_without_the_coupling_eV": 5.3, "r²SCAN_gap_with_the_coupling_eV": 5.3, "valence_top_at": "near k = (0.42, 0, 0.42)", "conduction_bottom_at": "near k = (0.47, 0.01, −0.05)", "valence_spin_splitting_meV": 0, "valence_spin_splitting_coefficient_α_eV_Å": 0, "conduction_spin_splitting_meV": 0, "conduction_spin_splitting_coefficient_α_eV_Å": 0}, "ground_state": {"method": "r²SCAN+rVV10", "program": "dft", "energy_above_hull_meV_per_atom": 23, "magnetic_order": "none"}, "notes_on_the_results": {"notes": ["Without the coupling, neither edge is a threefold level that lies clear of the other bands, so no split-off energy is given."]}, "run_times": {"this_property": ["r²SCAN single point (16 atoms, 30 k-points): 13 s on 4 vCPUs (AMD EPYC).", "r²SCAN single point (16 atoms, 120 k-points): 9 s on 16 vCPUs (AMD EPYC).", "r²SCAN single point with band energies, 2 runs (16 atoms, 30 k-points): 8 s (bands at 40 k-points) and 11 s (bands at 77 k-points) on 16 vCPUs (AMD EPYC).", "r²SCAN single point with band energies (16 atoms, 30 k-points, bands at 30 k-points): 22 s on 4 vCPUs (AMD EPYC).", "r²SCAN+SOC single point with band energies (16 atoms, 30 k-points, with a search for the band edges over many further k-points): 13 s on 16 vCPUs (AMD EPYC).", "Together these used 13 vCPU-minutes."]}}